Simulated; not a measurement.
{"formula": "Zr4In2CP", "space_group": "P-3m1", "property": "Bader charges", "method": {"name": "r²SCAN, with Bader's analysis of the density", "program": "our DFT code", "known_error": "In our tests on over 100 crystals, our DFT code's and VASP's mean charges of an element differed by 0.01 e in the median, and by about 0.3 e at most, in perchlorates, where our DFT code's match a calculation with all the electrons."}, "notes": ["Sites are numbered by element in the order of the structure's list, and are given only where an element's atoms differ by 0.05 e or more.", "A Bader charge is not an oxidation state: in a salt it's usually smaller, and in an alloy it also counts how the atoms share the space.", "Our own script averages the atoms' charges, and gives any maximum of the density on a bond between two like atoms of a non-metal or metalloid to those atoms.", "Electrons between the atoms, as in an electride, count as an atom's unless the density has a maximum there."], "structure": {"cell": {"a": 3.465, "c": 15.285}, "sites": [["Zr", "2d", "1/3", "2/3", 0.0797], ["Zr", "2d", "1/3", "2/3", 0.4005], ["In", "2d", "1/3", "2/3", 0.7594], ["C", "1a", 0, 0, 0], ["P", "1b", 0, 0, 0.5]], "relaxed_in": "r²SCAN", "starting_structure": "a calculated one from the Open Quantum Materials Database"}, "values": {"mean_charges_e": {"Zr": 1.51, "In": -0.95, "C": -2.26, "P": -1.87}, "charges_of_unlike_sites_e": {"Zr1": 1.62, "Zr2": 1.39}, "mean_basin_volumes_Å3": {"Zr": 15.4, "In": 30.1, "C": 16.0, "P": 21.1}}, "ground_state": {"method": "r²SCAN", "program": "our DFT code", "energy_above_hull_meV_per_atom": 42, "magnetic_order": "none"}, "run_times": {"this_property": ["Our DFT code, r²SCAN single point with Bader charges (8 atoms, 784 k-points): 23 s on 4 vCPUs (AMD EPYC)."]}}